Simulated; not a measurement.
{"formula": "BaMnP2S8", "space_group": "P-3", "property": "relaxed structure and formation energy", "method": {"name": "r²SCAN", "program": "dft", "known_error": "On compounds other than oxides and halides in our tests, it missed measured formation enthalpies by 0.06 eV per atom and volumes by 1.6% on average. Its competing phases and elements may have used any of our builds. Put on one zero, their energies agreed within 0.13 meV per atom in nine of ten, but about one magnetic run in fifty ended in another state."}, "notes": ["A learned potential took the relaxation's first steps, and DFT finished it. No distortion of lower symmetry was looked for, except any that an order of spins or orbitals brings, so the crystal may be unstable against one.", "The hull is built from a list of measured and predicted phases of these elements, in the same method. Most of those were relaxed by a learned potential and then loosely by DFT, which in a few left the potential's cell as it was.", "In our tests the cohesive energies of 22 transition metals missed by 0.4 eV per atom on average, and a compound carries its elements' errors in proportion.", "A label such as S1 counts that element's sites, in the structure's order.", "Our list of phases has no other structure of this formula, so none was compared.", "r²SCAN can choose the wrong magnetic order, or give one to a crystal that really has none."], "caution": "Some of these results are doubtful; see the notes after them.", "structure": {"cell": {"a": 5.882, "c": 8.662}, "sites": [["Ba", "1a", 0, 0, 0], ["Mn", "1b", 0, 0, 0.5], ["P", "2d", "1/3", "2/3", 0.2726], ["S", "2d", "1/3", "2/3", 0.0418], ["S", "6g", 0.0026, 0.3217, 0.6657]], "relaxed_in": "r²SCAN", "before_relaxation": {"source": "a calculated one from the Alexandria database", "space_group": "P-3", "cell": {"a": 5.897, "c": 8.781}, "sites": [["Ba", "1a", 0, 0, 0], ["Mn", "1b", 0, 0, 0.5], ["P", "2d", "1/3", "2/3", 0.2781], ["S", "2d", "1/3", "2/3", 0.0489], ["S", "6g", 0.0031, 0.3183, 0.6627]]}}, "values": {"formation_energy_eV_per_atom": -0.759, "energy_above_hull_meV_per_atom": 98, "cohesive_energy_eV_per_atom": 3.73, "band_gap_eV": 0.48, "gap_is_direct": false, "least_direct_gap_eV": 0.69, "density_g_per_cm3": 3.27, "volume_Å3_per_atom": 21.63, "magnetic_order": "ferromagnetic", "kind_of_order_is_decided_in_this_method": false, "net_moment_μB_per_formula_unit": 3.0, "dimensions_of_bonding": 3, "is_polar": false, "nearest_neighbours_Å": {"P–S": 2.0, "Mn–S": 2.37, "Ba–S": 3.42}, "neighbours": {"Ba": "12 S (6 at 3.42 and 6 at 3.46 Å) [BaS₁₂ cuboctahedron]", "Mn": "6 S at 2.37 Å [MnS₆ octahedron]", "P": "4 S (1 at 2.00 and 3 at 2.08 Å)", "S1": "1 P at 2.00 Å and 3 Ba at 3.42 Å", "S2": "1 P at 2.08 Å, 1 Mn at 2.37 Å (P–S–Mn 124°) and 1 Ba at 3.46 Å"}, "lowest_mixture_of_other_formulas": [{"formula": "Ba2P2S6", "space_group": "P2_1/c", "share_of_atoms": 0.417, "formation_energy_eV_per_atom": -1.388, "structure_is_from": "the Materials Project"}, {"formula": "MnPS3", "space_group": "C2/m", "share_of_atoms": 0.417, "formation_energy_eV_per_atom": -0.668, "structure_is_from": "the Materials Project"}, {"formula": "S", "share_of_atoms": 0.167}], "energy_above_that_mixture_meV_per_atom": 98}, "notes_on_the_results": {"notes": ["Through its 12 S, Ba shares faces with 2 Mn, and edges with 6 Ba and 6 P. Through its 6 S, Mn shares faces with 2 Ba, and corners with 6 P. Through its 4 S, P shares edges with 3 Ba, and corners with 3 Mn.", "The formation energy is relative to bcc Ba, antiferromagnetic δ-Mn (lower in r²SCAN than its usual form), black P (measured enthalpies usually start from red P or else from white P, which lies higher) and orthorhombic S₈.", "The magnetic order is undecided, since the lowest states are too close to rank with confidence.", "The gap depends on the order: in r²SCAN and on the same k-points, another state, with opposed spins and no net moment, has a gap that is 0.06 eV wider.", "The band gap is indirect, from a point near k = (0.67, −0.33, 0.22) to M. Both edges of the gap belong to the majority spin. The least direct gap within one spin lies at a point near k = (0.24, 0.18, 0.04). Here k is in the reciprocal axes of the conventional cell.", "Without a U, the gap in r²SCAN of a compound with moments on an open d shell can be several times too narrow."]}, "run_times": {"relaxation_and_ground_state": ["The learned potential PET-OMat, first guess at the structure, which DFT may not use (12 atoms): 8 s on 4 vCPUs (AMD EPYC).", "r²SCAN single point, 4 runs (12 atoms, spin-polarised): from 10 s (48 k-points) to 14 s (96 k-points, light settings) on 4 vCPUs (AMD EPYC), summing to 47 s.", "r²SCAN single point, 8 runs (spin-polarised): from 7 s (24 atoms, 50 k-points, light settings) to 38 s (48 atoms, 48 k-points) on 16 vCPUs (AMD EPYC), summing to 1.9 min.", "r²SCAN relaxation (12 atoms, 81 k-points, spin-polarised, 6 steps): 12 s on 16 vCPUs (AMD EPYC).", "r²SCAN single point with band energies, 3 runs (12 atoms, 192 k-points, spin-polarised): from 12 s (bands at 44 k-points) to 15 s (bands at 105 k-points) on 16 vCPUs (AMD EPYC), summing to 40 s.", "Together these used 49 vCPU-minutes."]}}